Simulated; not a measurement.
{"formula": "C11H9F3RuS", "space_group": "P-1", "property": "relaxed structure and formation energy", "method": {"name": "r²SCAN+rVV10", "program": "dft", "known_error": "On molecular and organic crystals with hydrogen in our tests, none with a Hubbard U, it put 14 formation energies 0.1 eV per atom below their measured enthalpies, and made volumes 5% too small, on average. Its competing phases and elements may have used any of our builds. Put on one zero, their energies agreed within 0.13 meV per atom in nine of ten, but about one magnetic run in fifty ended in another state."}, "notes": ["The hull is built from a list of measured and predicted phases of these elements, in the same method. Most of those were relaxed by a learned potential and then loosely by DFT, which in a few left the potential's cell as it was.", "In our tests the cohesive energies of 22 transition metals missed by 0.4 eV per atom on average, and a compound carries its elements' errors in proportion.", "The formation energy leaves out zero-point energy, which matters with so much hydrogen.", "The cohesive energy is relative to free atoms, and not to free molecules.", "An organic compound can lie far above the hull and still keep, since its bonds change only over high barriers.", "The groups are judged by their atoms' distances, and leave out bonds to metals.", "A label such as C1 counts that element's sites, in the structure's order.", "Our list of phases has no other structure of this formula, so none was compared.", "In a crystal of molecules, the gap in r²SCAN+rVV10 was typically 35 to 45% narrower than by G₀W₀ in our tests."], "values": {"formation_energy_eV_per_atom": -0.236, "energy_above_hull_meV_per_atom": 289, "cohesive_energy_eV_per_atom": 4.97, "band_gap_eV": 3.93, "gap_is_direct": true, "least_direct_gap_eV": 3.93, "density_g_per_cm3": 2.08, "volume_Å3_per_atom": 10.57, "magnetic_order": "none", "covalent_groups_of_non_metals_per_formula_unit": {"C5H5": 1, "C6H4F3S": 1}, "dimensions_of_bonding": 0, "is_polar": false, "nearest_neighbours_Å": {"C–H": 1.08, "C–F": 1.34, "C–C": 1.42, "C–S": 1.75, "Ru–C": 2.15}, "neighbours": {"Ru": "10 C at 2.15 to 2.20 Å", "C1, C2, C3, C4, C5, C7, C8, C10 and C11": "1 H at 1.08 Å, 2 C at 1.42 to 1.44 Å (C–C–C 107 to 109°) and 1 Ru at 2.17 to 2.20 Å", "C6": "2 C at 1.44 Å (108° apart), 1 S at 1.75 Å and 1 Ru at 2.15 Å", "C9": "3 F (1 at 1.34 and 2 at 1.35 Å) and 1 S at 1.81 Å", "H1, H2, H3, H4, H5, H6, H7, H8 and H9": "1 C at 1.08 Å", "S": "2 C at 1.75 and 1.81 Å (99° apart)", "F1, F2 and F3": "1 C at 1.34 to 1.35 Å"}, "lowest_mixture_of_other_formulas": [{"formula": "C", "share_of_atoms": 0.38}, {"formula": "CH4", "space_group": "I-43m", "share_of_atoms": 0.3, "formation_energy_eV_per_atom": -0.258, "structure_is_from": "the Materials Project"}, {"formula": "HF", "space_group": "Cmc2_1", "share_of_atoms": 0.24, "formation_energy_eV_per_atom": -1.678, "structure_is_from": "our own calculations"}, {"formula": "RuS2", "space_group": "Pa-3", "share_of_atoms": 0.06, "formation_energy_eV_per_atom": -0.74, "structure_is_from": "the Materials Project"}, {"formula": "Ru", "share_of_atoms": 0.02}], "energy_above_that_mixture_meV_per_atom": 289}, "structure": {"cell": {"a": 5.567, "b": 9.761, "c": 10.079, "alpha": 87.66, "beta": 87.76, "gamma": 75.1}, "sites": [["Ru", "2i", 0.0576, 0.293, 0.1922], ["C", "2i", 0.0985, 0.4781, 0.7972], ["C", "2i", 0.0975, 0.5406, 0.6666], ["C", "2i", 0.0783, 0.1682, 0.0134], ["C", "2i", 0.138, 0.8729, 0.7939], ["C", "2i", 0.1637, 0.8113, 0.9251], ["C", "2i", 0.1232, 0.0678, 0.2253], ["C", "2i", 0.1542, 0.3931, 0.3649], ["C", "2i", 0.1531, 0.4947, 0.1537], ["C", "2i", 0.2466, 0.8099, 0.3492], ["C", "2i", 0.2562, 0.0938, 0.1059], ["C", "2i", 0.3096, 0.4152, 0.2541], ["H", "2i", 0.1176, 0.202, 0.9133], ["H", "2i", 0.2607, 0.4193, 0.8491], ["H", "2i", 0.2584, 0.5382, 0.6027], ["H", "2i", 0.215, 0.3354, 0.4563], ["H", "2i", 0.2122, 0.5305, 0.058], ["H", "2i", 0.2855, 0.8777, 0.7222], ["H", "2i", 0.3375, 0.7589, 0.9705], ["H", "2i", 0.4555, 0.0607, 0.0917], ["H", "2i", 0.5098, 0.3781, 0.2468], ["S", "2i", 0.2625, 0.9903, 0.3721], ["F", "2i", 0.0134, 0.796, 0.3451], ["F", "2i", 0.3573, 0.7285, 0.4517], ["F", "2i", 0.3638, 0.755, 0.2365]], "relaxed_in": "r²SCAN+rVV10", "before_relaxation": {"source": "a measured one from the Crystallography Open Database", "space_group": "P-1", "cell": {"a": 5.698, "b": 9.979, "c": 10.163, "alpha": 87.24, "beta": 86.08, "gamma": 76.65}, "sites": [["Ru", "2i", 0.081, 0.2889, 0.1934], ["C", "2i", 0.07, 0.4902, 0.7919], ["C", "2i", 0.0706, 0.5516, 0.665], ["C", "2i", 0.1038, 0.1689, 0.0154], ["C", "2i", 0.1105, 0.8766, 0.7926], ["C", "2i", 0.1319, 0.8151, 0.9217], ["C", "2i", 0.1417, 0.0693, 0.2243], ["C", "2i", 0.1704, 0.3873, 0.3635], ["C", "2i", 0.1718, 0.488, 0.1559], ["C", "2i", 0.2728, 0.8158, 0.3372], ["C", "2i", 0.2744, 0.0976, 0.1056], ["C", "2i", 0.3229, 0.4112, 0.253], ["H", "2i", 0.1408, 0.2003, 0.9285], ["H", "2i", 0.2086, 0.442, 0.8354], ["H", "2i", 0.2095, 0.552, 0.6079], ["H", "2i", 0.2215, 0.3385, 0.443], ["H", "2i", 0.2243, 0.5189, 0.0714], ["H", "2i", 0.2395, 0.8809, 0.7293], ["H", "2i", 0.2788, 0.7707, 0.9597], ["H", "2i", 0.445, 0.0733, 0.0899], ["H", "2i", 0.494, 0.3816, 0.245], ["S", "2i", 0.272, 0.9917, 0.3677], ["F", "2i", 0.0544, 0.7936, 0.3288], ["F", "2i", 0.3738, 0.7365, 0.437], ["F", "2i", 0.3965, 0.7695, 0.2266]]}}, "measured": ["Measured at 183 K: a = 5.698 Å, b = 9.979 Å, c = 10.163 Å, α = 87.24°, β = 86.08° and γ = 76.65° (Hess et al., Inorganic chemistry, 2014; COD 4337887). The relaxed volume is 5.7% smaller. In the measured cell, the relaxed fractional coordinates put every atom but H within 0.28 Å of its measured place, and every H within 0.37 Å. A measured place of H is often rough, above all where it was found with X-rays, which hardly see H and put it too near the atom that it is bonded to."], "notes_on_the_results": {"notes": ["DFT reaches this structure both by itself and after a learned potential has taken the relaxation's first steps. No distortion of lower symmetry was looked for, except any that an order of spins or orbitals brings, so the crystal may be unstable against one.", "Its volume ends 6% smaller than in the measured structure from which it began. The calculation leaves out thermal and zero-point expansion.", "The strongest bonds, judged by their lengths, form separate RuC₁₁H₉SF₃ groups, and the shortest contact between those is H–H at 2.21 Å. Between atoms other than H it is C–F at 3.21 Å.", "The formation energy is relative to hcp Ru, graphite, H₂ molecules, orthorhombic S₈ and F₂ molecules.", "No moments survive from a start with parallel spins.", "The band gap is direct, at a point near k = (0.03, 0.39, −0.37). The valence bands are as high at the zone-boundary point k = (0, 0.5, 0.5), to within 0.01 eV. The conduction bands are as low at Γ, to within 0.01 eV. Here k is in the reciprocal axes of the conventional cell."]}, "run_times": {"relaxation_and_ground_state": ["The learned potential PET-MAD, first guess at the structure, which DFT may not use (50 atoms): 36 s on 4 vCPUs (Intel Xeon).", "r²SCAN+rVV10 single point, 2 runs (50 atoms, spin-polarised): 8 s (16 k-points) and 12 s (20 k-points) on 16 vCPUs (AMD EPYC).", "r²SCAN+rVV10 relaxation, 4 runs (50 atoms): from 21 s (84 k-points, 2 steps) to 64 s (20 k-points, 13 steps) on 16 vCPUs, summing to 2.2 min.", "r²SCAN+rVV10 single point with band energies, 3 runs (50 atoms, 20 k-points): from 10 s (bands at 15 k-points) to 58 s (bands at 45 k-points) on 16 vCPUs (AMD EPYC), summing to 87 s.", "Together these used 66 vCPU-minutes."]}}